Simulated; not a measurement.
{"formula": "Sn2P2S6", "space_group": "R-3", "property": "Bader charges", "method": {"name": "r²SCAN+rVV10, with Bader's analysis of the density", "program": "our DFT code", "known_error": "In our tests on over 100 crystals, our DFT code's and VASP's mean charges of an element differed by 0.01 e in the median, and by about 0.3 e at most, in perchlorates, where our DFT code's match a calculation with all the electrons."}, "notes": ["A Bader charge is not an oxidation state: in a salt it's usually smaller, and in an alloy it also counts how the atoms share the space.", "Our own script averages the atoms' charges, and gives any maximum of the density on a bond between two like atoms of a non-metal or metalloid to those atoms.", "The values leave out spin–orbit coupling.", "The remaining notes are on the crystal's structure and ground state.", "The gap in r²SCAN+rVV10 is typically 20 to 30% too narrow, by our tests."], "caution": "The crystal's structure or ground state is in some doubt; see the notes after the results.", "structure": {"cell": {"a": 6.586, "c": 19.21}, "sites": [["Sn", "6c", 0, 0, 0.1885], ["P", "6c", 0, 0, 0.4425], ["S", "18f", 0.0746, 0.3271, 0.5866]], "relaxed_in": "r²SCAN+rVV10", "starting_structure": "a calculated one from the Materials Project"}, "values": {"mean_charges_e": {"Sn": 1.1, "P": 1.27, "S": -0.79}, "mean_basin_volumes_Å3": {"Sn": 23.9, "P": 11.2, "S": 28.4}}, "ground_state": {"method": "r²SCAN+rVV10", "program": "our DFT code", "energy_above_hull_meV_per_atom": 65, "magnetic_order": "none"}, "notes_on_the_results": {"notes": ["The remaining notes are on the crystal's structure and ground state.", "The crystal lies 65 meV per atom above another structure of this formula, a measured one (COD 7222638) in space group Pc."]}, "run_times": {"this_property": ["Our DFT code, r²SCAN+rVV10 single point with Bader charges (10 atoms, 196 k-points): 25 s on 4 vCPUs (AMD EPYC)."]}}